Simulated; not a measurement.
{"formula": "Sr2FeCrAsO3", "space_group": "P4/nmm", "property": "vacancy", "of": {"defect": "Cr vacancy", "charge": 0}, "method": {"name": "r²SCAN supercell, relaxed in a fixed cell", "program": "dft", "known_error": "In 25 pure metals the vacancy's energy was 0.3 eV from the measured one on average and up to 1.1 eV off, and five vacancies other than O's in compounds with a gap were 0.2 to 1.1 eV too low; no alloy or metallic compound was checked, and of magnetic compounds only two oxides, whose O vacancies were 0.3 and 0.9 eV too high."}, "notes": ["It is in an antiferromagnetic supercell of 128 atoms that repeats every 11.2 Å.", "In the compound the chemical potential of Cr is at most its element's, and wherever it is lower, the vacancy costs less by as much.", "Only the neutral defect was calculated, though in a crystal with a gap a charged one may cost less.", "The remaining notes are on the crystal's structure and ground state.", "In square sheets of Fe in tetrahedra, r²SCAN gives moments that are too large, and often a gap. Real crystals with such sheets are mostly metals, with smaller moments or, as in FeSe and LiFeAs, no magnetic order.", "r²SCAN can choose the wrong magnetic order, or give one to a crystal that really has none."], "caution": "Some of these results are doubtful; see the notes after them.", "values": {"formation_energy_with_its_atom_put_in_its_element_eV": 4.32, "the_same_with_no_atom_moved_eV": 7.4, "element_as": "antiferromagnetic bcc Cr (space group Im-3m)", "change_of_net_moment_muB": null}, "structure": {"origin_choice": 2, "cell": {"a": 3.931, "c": 15.805}, "sites": [["Sr", "2c", 0.25, 0.25, 0.1967], ["Sr", "2c", 0.25, 0.25, 0.415], ["Fe", "2a", 0.75, 0.25, 0], ["Cr", "2c", 0.25, 0.25, 0.6885], ["As", "2c", 0.25, 0.25, 0.9088], ["O", "2c", 0.25, 0.25, 0.5695], ["O", "4f", 0.75, 0.25, 0.2967]], "relaxed_in": "r²SCAN", "starting_structure": "a calculated one from the Materials Project"}, "ground_state": {"method": "r²SCAN", "program": "dft", "energy_above_hull_meV_per_atom": 0, "magnetic_order": "antiferromagnetic"}, "notes_on_the_results": {"notes": ["In the unrelaxed cell, electrons or holes crowd the bands, for which our own rough estimate has taken 0.29 eV off. Without such corrections, relaxing gains 3.23 eV.", "Relaxing moves the nearest atoms: 5 O by 0.17 to 0.34 Å outwards. The distances that shorten by 0.4 Å or more, to under 3.6 Å, are 2 Sr–Sr from 3.93 to 3.52 Å and 2 O–O from 3.93 to 3.51 Å.", "It has a net moment of 0.88 μB. This cell's electrons don't divide between the spins in whole numbers, as a lone defect's would, so its moment is unsure. The crystal's gap in r²SCAN is 0.33 eV, and the vacancy leaves 1.0 holes in the valence band or near it. Electrons or holes crowd the band of so small a cell, and an estimate of that, 0.11 eV, has been taken off the energy. Even so, the vacancy's energy can lie 0.5 eV from a lone one's.", "Many real oxides, nitrides and halides trap a hole on one or two anions beside a cation's vacancy, and a functional without exact exchange tends to spread it. So such a vacancy's empty levels may lie much deeper in the gap, and nothing here shows that it is a shallow acceptor.", "A learned potential (PET-OMat) gave DFT its first guess, and found no other low minimum by pushing the atoms around this vacancy. From the undistorted crystal, DFT reached the same energy. Seven further starting structures for DFT had a new bond between two of the vacancy's anions, or one anion moved into the empty site. Those gave no clearly lower form. Also relaxed: the same site from a starting structure with bonded anions, 3.36 eV higher (its largest move is O's 1.04 Å and its shortest new contact is O–O at 1.53 Å); the same site from a starting structure with bonded anions, 4.24 eV higher (its largest move is O's 0.61 Å and its shortest new contact is O–O at 1.54 Å); the same site from a starting structure with bonded anions, 4.45 eV higher (its largest move is O's 1.22 Å and its shortest new contact is O–O at 1.50 Å).", "The remaining notes are on the crystal's structure and ground state.", "In its magnetic order, a distortion strains the crystal by up to 0.5%, which is averaged out in the structure that is given."]}, "run_times": {"this_property": ["The learned potential PET-OMat, relaxations of a supercell with a vacancy (127 atoms, 1 defect position): 70 s on 16 vCPUs (Intel Xeon).", "r²SCAN relaxation in a fixed cell, 10 runs (6 k-points, spin-polarised): from 4.0 min (128 atoms, 6 steps) to 15 min (127 atoms, 20 steps) on 16 vCPUs (AMD EPYC), summing to 96 min.", "r²SCAN single point, 13 runs (spin-polarised): from 16 s (32 atoms, 24 k-points) to 7.3 min (127 atoms, 24 k-points) on 16 vCPUs, summing to 36 min.", "Together these used 35 vCPU-hours.", "Its runs, timed or not, include those on the perfect crystal, but not any shared ones behind its element's energy."]}}